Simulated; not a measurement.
{"material": "amorphous Sc₀.₉Ta₀.₁O₁.₆ on 4H-SiC", "family": "amorphous insulators on GaN and silicon carbide", "design": {"channel": "4H-SiC", "host": "Sc", "guest": "Ta", "share": 0.1, "nitrogen": 0}, "what": "one cell of amorphous Sc₀.₉Ta₀.₁O₁.₆", "formula": "Sc36Ta4O64", "method": "Quenched from the melt with the learned potential PET-MAD, which also gave the vibrations, and relaxed with its cell in r²SCAN (our DFT code). The gap with vibrations is from one snapshot, so its difference from the gap at rest is noisy. A gap is at Γ. It passes over one filled level for every 20 anions, and up to as many empty ones that are spread over fewer than ten atoms. Our DFT code is version 0.2.0, and VASP is version 6.6.1, in our patched build r10. PET-MAD gives forces in two ways, as the gradient of its energy and by a quicker direct prediction, which needn't agree with it. This cell was quenched with the gradient, and the glasses in the method's own check against measurements with the direct forces. The optical permittivity is from r²SCAN in VASP.", "check_against_measurements": {"summary": "Barriers for holes were compared with 18 photoemission values from three groups, mostly of simple oxides on GaN. A change of insulator within one group's values was 0.63 eV off, against 1.03 eV for predicting no change, but among the metal oxides alone it was hardly better than predicting no change. Barriers for electrons failed the same check (1.6 eV off, no better than no change), and oxynitrides, the interface's own dipole and the other properties are unchecked.", "properties": {"barrier for holes": {"bar": "missed, with an error in a change of 0.63 eV, where 0.5 was allowed and predicting no change gives 1.03", "least_change_taken_as_resolved": "0.65 eV"}}, "failed": {"barrier for electrons": "an error in a change of 1.63 eV, against a bar of 0.50 and 1.60 for predicting no change"}}, "known_limit": "Against 12 measured cases on GaN and SiC, ten of this method's conduction edges were within about 0.8 eV, as often high as low. MgO's was about 3 eV too low, and that of an oxide of Al and Ti 1.5 eV too high. So a change in the barrier for electrons between insulators was no better than predicting none.", "caveats": ["By our own rule, a cell is partly crystallised if its cations' strongest Bragg peak is over half a perfect crystal's. Glassy ones have 0.15 to 0.4 of it, and some lie between.", "The hybrid's gaps of these glasses can miss those of real films by about 2 eV either way. Silica's is 9.9 eV against a measured 8.9 (Afanas'ev and Stesmans, 2000), and MgO's barriers on GaN are 2.3 eV for holes and 0.1 for electrons, against a measured 1.2 and 2.8 (Supardan and colleagues, 2019)."], "quench_ps": 13.8, "partly_crystallised": false, "density_g_cm3": 4.395, "optical_permittivity_zz": 4.352, "gap_ev": {"r2scan": 4.08, "hse06": 5.218, "dielectric_dependent_pbe0": 5.797, "dielectric_dependent_pbe0_with_vibrations": 5.899}, "cations": {"Sc": {"anions_around": 5.944, "median_bond_angstrom": 2.114}, "Ta": {"anions_around": 6.25, "median_bond_angstrom": 2.019}}, "largest_force_left_ev_angstrom": 0.053, "structure_from_learned_potential": {"lattice_angstrom": [[10.912, 0.0, 0.0], [0.0, 10.912, 0.0], [0.0, 0.0, 10.912]], "sites_fractional": [["O", 0.4024, 0.1077, 0.8715], ["O", 0.9073, 0.4605, 0.4638], ["Sc", 0.593, 0.7364, 0.843], ["O", 0.8718, 0.1131, 0.8294], ["Sc", 0.7534, 0.3281, 0.4194], ["Sc", 0.1531, 0.3572, 0.0653], ["O", 0.0559, 0.5063, 0.2192], ["O", 0.6849, 0.6443, 0.9952], ["Sc", 0.4894, 0.9624, 0.7728], ["O", 0.2873, 0.7002, 0.1797], ["O", 0.856, 0.9355, 0.6314], ["Ta", 0.1, 0.918, 0.0285], ["Sc", 0.5278, 0.1382, 0.484], ["O", 0.2282, 0.487, 0.9594], ["O", 0.8188, 0.3139, 0.2525], ["Sc", 0.5205, 0.2358, 0.7815], ["Sc", 0.0729, 0.5434, 0.8511], ["O", 0.2167, 0.8891, 0.3419], ["Sc", 0.3087, 0.6475, 0.5479], ["O", 0.6634, 0.6042, 0.7369], ["Sc", 0.6571, 0.2376, 0.0821], ["Ta", 0.4352, 0.3428, 0.2588], ["Sc", 0.6311, 0.6593, 0.1753], ["Sc", 0.8537, 0.0611, 0.4986], ["O", 0.2579, 0.8171, 0.5921], ["Sc", 0.2327, 0.1701, 0.833], ["O", 0.6982, 0.779, 0.3291], ["O", 0.7611, 0.3816, 0.0132], ["Ta", 0.8704, 0.7516, 0.6804], ["O", 0.5628, 0.0747, 0.1253], ["O", 0.4351, 0.6334, 0.9521], ["Sc", 0.1089, 0.8505, 0.4909], ["O", 0.3497, 0.177, 0.2494], ["Sc", 0.3648, 0.8082, 0.0221], ["O", 0.6035, 0.9121, 0.9048], ["O", 0.7974, 0.7808, 0.83], ["Sc", 0.8787, 0.2808, 0.8932], ["Sc", 0.3543, 0.5512, 0.0984], ["O", 0.0393, 0.8228, 0.6882], ["O", 0.1866, 0.6103, 0.4163], ["O", 0.6497, 0.1808, 0.9052], ["Sc", 0.2013, 0.0666, 0.2764], ["Sc", 0.927, 0.169, 0.2018], ["O", 0.5036, 0.5133, 0.2056], ["Sc", 0.8884, 0.4564, 0.1351], ["O", 0.5384, 0.4191, 0.8242], ["O", 0.7687, 0.7222, 0.5467], ["Sc", 0.6287, 0.9451, 0.2264], ["O", 0.5211, 0.3069, 0.5914], ["O", 0.8336, 0.0167, 0.3164], ["O", 0.2206, 0.6164, 0.7459], ["O", 0.7054, 0.1579, 0.486], ["Sc", 0.3829, 0.817, 0.3094], ["Sc", 0.3628, 0.5015, 0.8203], ["O", 0.5201, 0.9544, 0.3896], ["O", 0.9791, 0.752, 0.3873], ["O", 0.9455, 0.9144, 0.944], ["O", 0.4742, 0.3023, 0.0855], ["O", 0.931, 0.229, 0.5401], ["Sc", 0.9458, 0.4057, 0.6367], ["O", 0.2876, 0.1684, 0.5109], ["O", 0.1004, 0.2274, 0.3337], ["O", 0.0541, 0.0249, 0.4665], ["Sc", 0.3939, 0.1282, 0.0653], ["Sc", 0.8581, 0.7366, 0.0066], ["O", 0.2259, 0.2066, 0.0086], ["O", 0.6727, 0.4934, 0.4601], ["O", 0.4484, 0.7117, 0.4401], ["O", 0.5045, 0.8096, 0.1649], ["O", 0.7611, 0.8619, 0.1107], ["Sc", 0.9908, 0.001, 0.7645], ["O", 0.2806, 0.9633, 0.0996], ["Sc", 0.8717, 0.8473, 0.2643], ["Sc", 0.5907, 0.4786, 0.6233], ["O", 0.5745, 0.2784, 0.3329], ["Sc", 0.3399, 0.343, 0.5789], ["O", 0.3461, 0.4002, 0.4036], ["Sc", 0.1567, 0.4271, 0.3616], ["O", 0.2694, 0.4134, 0.1943], ["O", 0.8053, 0.602, 0.2173], ["O", 0.108, 0.1323, 0.6907], ["Sc", 0.1104, 0.679, 0.256], ["O", 0.9424, 0.5725, 0.979], ["O", 0.5586, 0.8212, 0.6724], ["Sc", 0.6999, 0.4879, 0.8757], ["O", 0.3761, 0.8378, 0.8427], ["O", 0.7946, 0.381, 0.7486], ["O", 0.1531, 0.9884, 0.8698], ["O", 0.5246, 0.0892, 0.655], ["Ta", 0.1123, 0.1874, 0.5224], ["O", 0.0594, 0.0355, 0.1601], ["O", 0.3241, 0.3175, 0.7639], ["Sc", 0.7535, 0.0142, 0.9446], ["O", 0.0079, 0.7915, 0.1382], ["O", 0.9515, 0.5957, 0.7012], ["Sc", 0.595, 0.8068, 0.4971], ["O", 0.4093, 0.5198, 0.6335], ["O", 0.0317, 0.3705, 0.8138], ["O", 0.1785, 0.7714, 0.9668], ["Sc", 0.2132, 0.7997, 0.774], ["O", 0.9823, 0.2987, 0.0679], ["O", 0.8062, 0.1238, 0.0793], ["Sc", 0.8164, 0.606, 0.4081], ["O", 0.139, 0.3651, 0.5495]]}, "structure_after_r2scan": {"lattice_angstrom": [[10.786, -0.645, -0.019], [-0.645, 10.802, -0.18], [-0.019, -0.18, 10.958]], "sites_fractional": [["O", 0.4229, 0.1253, 0.871], ["O", 0.864, 0.4555, 0.4793], ["Sc", 0.5954, 0.7258, 0.8491], ["O", 0.874, 0.0992, 0.8168], ["Sc", 0.7239, 0.3291, 0.4006], ["Sc", 0.1519, 0.353, 0.0581], ["O", 0.0625, 0.4943, 0.2152], ["O", 0.6927, 0.6467, 0.9921], ["Sc", 0.4999, 0.9643, 0.7811], ["O", 0.2841, 0.7139, 0.1793], ["O", 0.8046, 0.9011, 0.5923], ["Ta", 0.1074, 0.9142, 0.0342], ["Sc", 0.5209, 0.1285, 0.4804], ["O", 0.2219, 0.496, 0.9592], ["O", 0.8047, 0.2996, 0.2401], ["Sc", 0.5673, 0.2475, 0.7709], ["Sc", 0.0701, 0.5581, 0.8565], ["O", 0.23, 0.8975, 0.354], ["Sc", 0.3096, 0.6509, 0.5607], ["O", 0.6979, 0.6088, 0.7483], ["Sc", 0.6575, 0.2168, 0.086], ["Ta", 0.4457, 0.365, 0.2558], ["Sc", 0.6528, 0.6728, 0.1768], ["Sc", 0.8396, 0.0611, 0.5056], ["O", 0.257, 0.8216, 0.5998], ["Sc", 0.2545, 0.1624, 0.8202], ["O", 0.7207, 0.7788, 0.3391], ["O", 0.7555, 0.3642, 0.0095], ["Ta", 0.8432, 0.7362, 0.6807], ["O", 0.525, 0.0422, 0.1184], ["O", 0.4421, 0.6471, 0.9397], ["Sc", 0.1108, 0.8575, 0.499], ["O", 0.3264, 0.1968, 0.2369], ["Sc", 0.4329, 0.8721, 0.0359], ["O", 0.595, 0.8976, 0.9279], ["O", 0.8129, 0.8152, 0.8332], ["Sc", 0.866, 0.2704, 0.8831], ["Sc", 0.3572, 0.5785, 0.0928], ["O", 0.0173, 0.8341, 0.6719], ["O", 0.1938, 0.6122, 0.4148], ["O", 0.6714, 0.1561, 0.9027], ["Sc", 0.1964, 0.0758, 0.3052], ["Sc", 0.927, 0.1636, 0.2087], ["O", 0.5068, 0.5297, 0.1914], ["Sc", 0.8878, 0.4466, 0.1313], ["O", 0.5349, 0.4203, 0.8408], ["O", 0.7321, 0.6749, 0.5479], ["Sc", 0.6553, 0.9565, 0.2257], ["O", 0.5404, 0.3215, 0.5866], ["O", 0.8303, 0.0235, 0.323], ["O", 0.2251, 0.6177, 0.7433], ["O", 0.7041, 0.164, 0.4833], ["Sc", 0.3924, 0.8187, 0.3237], ["Sc", 0.3609, 0.4994, 0.8156], ["O", 0.5412, 0.956, 0.3905], ["O", 0.9813, 0.747, 0.3885], ["O", 0.9512, 0.948, 0.9716], ["O", 0.4984, 0.2993, 0.0947], ["O", 0.9383, 0.2238, 0.5687], ["Sc", 0.9188, 0.4046, 0.6442], ["O", 0.2845, 0.168, 0.4928], ["O", 0.0833, 0.2322, 0.3387], ["O", 0.046, 0.0239, 0.459], ["Sc", 0.3789, 0.1431, 0.0654], ["Sc", 0.8771, 0.733, 0.0032], ["O", 0.2244, 0.2108, 0.9905], ["O", 0.641, 0.4907, 0.4099], ["O", 0.454, 0.7213, 0.4532], ["O", 0.5219, 0.8028, 0.1798], ["O", 0.7775, 0.8409, 0.1239], ["Sc", 0.9958, 0.9868, 0.783], ["O", 0.2768, 0.9635, 0.0912], ["Sc", 0.9002, 0.8637, 0.2695], ["Sc", 0.6055, 0.5096, 0.5943], ["O", 0.5485, 0.2562, 0.3321], ["Sc", 0.3567, 0.3461, 0.5696], ["O", 0.3599, 0.4178, 0.4001], ["Sc", 0.1739, 0.4247, 0.3534], ["O", 0.282, 0.4179, 0.1841], ["O", 0.8113, 0.5894, 0.2114], ["O", 0.1155, 0.117, 0.6879], ["Sc", 0.1143, 0.6762, 0.2624], ["O", 0.919, 0.556, 0.9725], ["O", 0.5618, 0.8149, 0.6882], ["Sc", 0.7081, 0.4874, 0.8898], ["O", 0.3624, 0.8611, 0.8618], ["O", 0.763, 0.3559, 0.7503], ["O", 0.162, 0.9804, 0.8691], ["O", 0.5213, 0.0883, 0.6536], ["Ta", 0.1069, 0.1936, 0.533], ["O", 0.0533, 0.021, 0.1811], ["O", 0.3099, 0.3237, 0.7451], ["Sc", 0.7665, 0.9979, 0.9445], ["O", 0.0199, 0.7834, 0.1427], ["O", 0.9412, 0.6003, 0.7041], ["Sc", 0.6189, 0.8186, 0.5074], ["O", 0.4265, 0.5321, 0.636], ["O", 0.0109, 0.3803, 0.8043], ["O", 0.091, 0.7552, 0.9274], ["Sc", 0.2061, 0.8049, 0.7761], ["O", 0.9728, 0.2805, 0.0598], ["O", 0.7738, 0.0838, 0.1089], ["Sc", 0.81, 0.6078, 0.395], ["O", 0.1581, 0.3709, 0.5398]]}, "run_times": ["r²SCAN and HSE06 on the channel's crystal in our DFT code (8 atoms): 8 s on 16 vCPUs (Intel Xeon).", "melt and quench of the insulator on the channel with PET-MAD, 10 runs (279 atoms): 641 to 1,990 s each on 16 vCPUs (AMD EPYC, Intel Xeon).", "r²SCAN relaxation of the stack in our DFT code, 10 runs (375 atoms): 210 to 721 s each on 16 vCPUs (Intel Xeon).", "melt, quench and vibrations of the glass with PET-MAD, on its energy's gradient, 6 runs (104 atoms): 2,960 to 3,583 s each on 4 vCPUs (AMD EPYC).", "r²SCAN relaxation of the glass in our DFT code, 6 runs (104 atoms): 109 to 654 s each on 16 vCPUs (AMD EPYC, Intel Xeon).", "levels of the glass in our DFT code, once with HSE06 and twice with dielectric-dependent PBE0, 6 runs (104 atoms): 210 to 414 s each on 16 vCPUs (AMD EPYC)."]}